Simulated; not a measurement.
{"formula": "LiAmSe2", "space_group": "R-3m", "property": "magnetic ground state among collinear orders", "method": {"name": "r²SCAN", "program": "dft", "known_error": "On compounds of Ce, Yb and the actinides in our tests, it told rightly whether a magnet has a net moment or is an antiferromagnet in 29 of 41, and gave moments to 30 of 43 that have no magnetic order."}, "notes": ["The moments are spins alone, and a site's is that within a sphere whose radius is about 0.4 of its atom's shortest bond.", "The values with spin–orbit coupling rest on a further run, with no atom moved and the spins started along c. All the others leave it out.", "The polarisation is averaged over about 0.1 eV.", "Nearly all the compounds of Am from which the hull is built are copies of like elements' compounds, so a missing competing phase is likelier than usual.", "A partly filled 5f shell has several states in r²SCAN, and a calculation can end in one that is up to 0.1 eV per atom above the lowest, with another gap and another ranking of the magnetic orders. In our tests against measurement, r²SCAN bound trivalent americium too weakly, by about 0.8 eV for each Am atom, and tetravalent by 0.4. So it can make americium divalent where it really isn't.", "The moments on americium are the spins alone, without the orbital moment. In trivalent americium, the usual kind, the orbital moment cancels the spin, so americium may really have no moment.", "r²SCAN can give a metal moments that are too large, or that the real one lacks, and can choose the wrong order."], "caution": "Some of these results are doubtful; see the notes after them.", "values": {"magnetic_order": "ferromagnetic", "kind_of_order_is_decided_in_this_method": true, "net_moment_μB_per_formula_unit": 6.0, "magnetisation_T": 0.72, "site_moments_μB": {"Am": 6.02, "Se": -0.15}, "spin_polarisation_at_fermi_level_percent": 100, "whole_band_gap_of_the_insulating_spin_eV": 3.14, "with_spin_orbit": {"sizes_of_spin_moments_μB": {"Am": 5.79, "Se": 0.12}, "net_spin_moment_μB_per_formula_unit": 5.86}, "without_it_on_the_same_k_points": {"sizes_of_spin_moments_μB": {"Am": 6.02, "Se": 0.15}, "net_spin_moment_μB_per_formula_unit": 6.0}, "list_of_orders": [{"order": "parallel spins", "energy_meV_per_magnetic_atom": 0}, {"order": "spins opposed in none of the Am–Am pairs at 4.18 Å, half at 6.83 Å and none at 7.24 Å", "energy_meV_per_magnetic_atom": 8.9}, {"order": "spins opposed in none of the Am–Am pairs at 4.18 Å, all at 6.83 Å and none at 7.24 Å", "energy_meV_per_magnetic_atom": 18.5}, {"order": "spins opposed in 2/3 of the Am–Am pairs at 4.18 Å, 2/3 at 6.83 Å and 2/3 at 7.24 Å", "energy_meV_per_magnetic_atom": 87}]}, "structure": {"cell": {"a": 4.18, "c": 19.181}, "sites": [["Li", "3a", 0, 0, 0], ["Am", "3b", 0, 0, 0.5], ["Se", "6c", 0, 0, 0.2515]], "relaxed_in": "r²SCAN", "starting_structure": "a guess, made by putting other elements into another crystal's structure, with its cell estimated from like compounds, by learned potentials and a fit to DFT's volumes"}, "ground_state": {"method": "r²SCAN", "program": "dft", "energy_above_hull_meV_per_atom": 14}, "notes_on_the_results": {"notes": ["By their coarse meshes of k-points, the list's energies can be several meV off.", "This is the lowest state found from 11 collinear starts. The list's distances and energies, per Am, are from rougher runs with fewer k-points, on the structure relaxed from parallel spins. With the full k-points, and relaxed only where that promised a gain, the best other state of short period (spins opposed in none of the pairs at 4.18 Å, all at 6.83 Å and none at 7.24 Å) lies 18.7 meV per Am higher. An order that turns over less often, as with two layers up and two down, or unevenly, as with one spin in four, lies closer to parallel spins, at +9.0 meV per Am with the full k-points, but isn't counted as the best other state. The list leaves out further states, from +88 up.", "It is a half-metal, with its gap in the minority spin. r²SCAN puts the filled 5f levels of americium too high and the empty ones too low, which can close a gap, and then makes its magnetic order and spin polarisation unreliable."]}}